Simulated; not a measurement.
{"formula": "Rb3Mo2Br9", "space_group": "P6_3/mmc", "property": "refractive index and optical absorption", "method": {"name": "r²SCAN+U+rVV10 by independent particles, moved to HSE06's gap, without excitons, local fields, phonons or spin–orbit coupling", "program": "dft", "known_error": "We have no test on magnets, and in our tests on 54 other crystals with direct gaps over 1.2 eV, it missed the refractive index measured below the gap by 3% on average."}, "notes": ["In a magnet one shift for all transitions is crude, and those within an ion's own shell, which colour many such crystals, are missing. Its magnetic order, with its orbitals, has less symmetry than the given structure, and so adds to any difference between polarisations. Domains, or warmth, would average that part out.", "The onsets share the error of HSE06's gap. In our one test on a magnet of a 4d or 5d metal HSE06's gap was about 2 eV wider than the measured one, and in 44 magnetic insulators of 3d metals it missed by 0.7 eV on average.", "The remaining notes are on the crystal's structure and ground state.", "r²SCAN+U+rVV10 can choose the wrong magnetic order, or give one to a crystal that really has none."], "caution": "Some of these results are doubtful; see the notes after them.", "structure": {"cell": {"a": 7.42, "c": 18.756}, "sites": [["Rb", "2b", 0, 0, 0.25], ["Rb", "4f", "1/3", "2/3", 0.0668], ["Mo", "4f", "1/3", "2/3", 0.6622], ["Br", "6h", 0.5013, 1.0026, 0.25], ["Br", "12k", 0.1677, 0.3354, 0.5868]], "relaxed_in": "r²SCAN+U+rVV10 (U = 2.7 eV on Mo)", "starting_structure": "a measured one from the Crystallography Open Database"}, "values": {"refractive_index_at_long_wavelengths": 1.94, "electronic_permittivity": 3.76, "refractive_index_at_589_nm": 2.01, "refractive_index_at_589_nm_by_polarisation": {"across c": 2.0, "along c": 2.02}, "birefringence_at_long_wavelengths": 0.019, "birefringence_at_589_nm": 0.023, "abbe_number": 18, "onset_of_direct_absorption_at_1_per_μm_eV": 3.56, "onset_above_band_gap_eV": 0.31, "onset_of_direct_absorption_at_10_per_μm_eV": 4.2, "direct_absorption_at_589_nm_per_μm": 0, "efficiency_of_an_ideal_solar_cell_0.5_μm_thick_by_direct_absorption_percent": 1.1}, "ground_state": {"method": "r²SCAN+U+rVV10", "program": "dft", "energy_above_hull_meV_per_atom": 0, "magnetic_order": "antiferromagnetic"}, "notes_on_the_results": {"notes": ["Every transition is moved up by 0.25 eV, which makes the least direct gap 3.26 eV, as in HSE06. That is also its band gap.", "The transition across r²SCAN+U+rVV10's least direct gap is forbidden or nearly so: its Kane energy 2|p|²/m is under 0.01 eV. The first transition at that point whose mean Kane energy is 1 eV or more lies 1.20 eV higher.", "Direct absorption that is under 1 per μm, but can still matter in a thick piece, begins at the least direct gap of 3.26 eV.", "Some polarisation reaches 1 per μm at 3.53 eV, and at 3.62 eV all of them do, a spread of 0.09 eV. By axis, it is first reached at 3.59 eV across c and 3.53 eV along c.", "Up to 10 eV, the mean ε₂, smoothed, has peaks of 3.1 at 4.5 eV, 4.6 at 5.5 eV, 2.9 at 6.8 eV and 3.7 at 9.2 eV.", "The order of its spins splits polarisations that the given structure makes alike, so the spread of the onsets is unsure, and the birefringence may owe something to that order.", "The remaining notes are on the crystal's structure and ground state.", "The gap in r²SCAN+U+rVV10 may be too narrow, but a U on Mo or W can also open a gap in a crystal that is really a metal.", "A U works against bonds between atoms of Mo or W, and favours moments in their place: in our tests with r²SCAN, it removed the pairs of MoO₂'s measured structure, and took the real La₂Mo₂O₇ from 9 to 67 meV per atom above the hull. Here such atoms have moments and lie near enough to bond, so those moments, the structure and any gap may be false, and the crystal may seem more stable than it is."]}, "run_times": {"this_property": ["HSE06 single point with band energies (56 atoms, 4 k-points, bands at 3 k-points, spin-polarised): 2.4 min on 32 vCPUs (AMD EPYC).", "PBEsol+U single point (56 atoms, 2 k-points, spin-polarised): 33 s on 4 vCPUs (AMD EPYC).", "HSE06 single point (56 atoms, 4 k-points, spin-polarised): 29 min on 32 vCPUs (AMD EPYC).", "r²SCAN+U+rVV10 single point with independent-particle optics (56 atoms, 30 k-points, 347 empty bands, spin-polarised): 69 min on 32 vCPUs (AMD EPYC).", "r²SCAN+U+rVV10 single point with independent-particle optics (56 atoms, 30 k-points, 1 k-point for the optics, 166 empty bands, spin-polarised): 6.4 min on 16 vCPUs (AMD EPYC).", "Together these used 55 vCPU-hours."]}}